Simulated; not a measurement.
{"material": "amorphous SiO₂/largely crystalline HfO₂ with an oxide layer of 50% Po and 50% Th", "family": "dipole layers between amorphous silica and largely crystalline hafnia", "design": {"dopant": "Th", "codopant": "Po", "share": 50}, "added_cations_1e14_per_cm2": {"Po": 3.63, "Th": 3.63}, "method": "Learned potentials made this structure. NEP89 quenched the two films, and PET-MAD relaxed them, and then, with every mass set to 25 u, melted the middle of the stack at 5000 K, held it at 3200 K for 4.5 ps, cooled it to 1400 K in 9 ps and then to 100 K, and relaxed it. r²SCAN at 500 eV (PAW, Γ point, dipole correction) then relaxed it for up to 12 steps, towards 0.12 eV/Å. Atoms tagged 0 stayed where the potentials put them, and those tagged 2 moved as one body. The undoped stacks' and crystalline oxides' values were calculated beforehand in the DFT code, with the same PAW files. A threshold shift is the vacuum step of a blank, which is the same stack with a layer of HfO₂, less this stack's.", "check_against_measurements": "This method missed its check: for six elements, differences between mean shifts were 0.32 V off, where 0.25 was allowed and predicting no change gives 0.44. That supports a large change's direction, and not its size. The other quantities are unchecked. No measured shift was compared for Po. No measured shift was compared for Th.", "limits": "There is no silicon channel, gate metal or fixed charge, and the layer was put at the interface by hand. The potentials have no explicit long-range electrostatics. PET-MAD's energies favour large dipoles more than r²SCAN's do, so it probably exaggerates differences between layers. The slab's free faces can set its gap. The melt's height is fixed by an assumed volume for each oxide, which the added thickness mostly repeats.", "note": "This is one small glass. Its step scatters from glass to glass by 0.6 to 1.2 V, depending on the layer, so only the mean of many is a prediction. A state's shares are as the DFT code divides it among the atoms, and another division would give other shares.", "zero_of_the_shifts": "The blank only adds HfO₂ to HfO₂, which should shift nothing, yet its vacuum step lies 0.26 ± 0.05 V from that of the stack with no layer, for an unknown cause. So the zero of these shifts is unsure by about that much, and those from the blank were mostly more negative than the measured ones.", "threshold_shift_of_all_cells_V": {"mean": -0.834, "standard_error": 0.07, "cells": 127, "mean_from_the_stack_with_no_layer": -0.569}, "r2SCAN": {"vacuum_step_hafnia_less_silica_eV": -0.339, "slab_gap_eV": 3.175, "highest_filled_state_shares": {"Si": 0.0, "O": 0.94, "Hf": 0.06, "Th": 0.0, "Po": 0.0}, "lowest_empty_state_shares": {"Si": 0.01, "O": 0.46, "Hf": 0.07, "Th": 0.04, "Po": 0.42}, "threshold_shift_V": -1.201, "largest_force_left_eV_per_angstrom": 0.082, "dopants": {"Po": {"effective_coordination_number": 3.39, "oxygen_bond_angstrom": 2.056, "share_of_its_oxygens_on_Si": 0.29, "share_of_its_oxygens_on_Hf": 0.5}, "Th": {"effective_coordination_number": 6.25, "oxygen_bond_angstrom": 2.377, "share_of_its_oxygens_on_Si": 0.1, "share_of_its_oxygens_on_Hf": 0.81}}, "Si_O_Si_bridges": 42, "oxygens_on_one_Si": 12, "O_O_bonds": 0}, "structure_from_the_learned_potentials": {"cell_angstrom": [10.5, 10.5, 30.0], "elements": "Si O Si O O O O Si Si Si O Si Si O O O O O Si O O O Si Si O O Si O O Si Si O Si O O O O O Si O O Si O O O O O Si Si O O O O Si Si O O O O O O Si Si O O O O Si O Si O O O Hf Hf O Hf Hf O Hf Hf O O O O O O O O O Hf Hf Hf O O O O O O O Hf Hf Hf Hf O O O O Hf O O O Hf O O Hf O O O O O Hf O O O O O Hf O O O O Hf O Hf Hf Hf Hf O O O O O Hf Th Th O O Po O Th O O Po Th O O O O O O O O Po Po O O O", "tags": "111110010000110110011101010101100001001110000101001011000001110010111011222111211211211111222111121211121212111112122212112122121112111112111221111111111111111111111111", "positions_angstrom": [[6.355, 6.993, 9.683], [3.575, 1.064, 17.751], [1.7, 4.294, 10.746], [3.859, 1.299, 12.894], [7.407, 0.365, 10.088], [4.228, 0.771, 6.095], [3.615, 0.023, 8.45], [9.959, 5.998, 10.065], [8.544, 1.323, 6.211], [1.654, 8.799, 6.716], [7.317, 7.693, 6.193], [6.32, 3.353, 6.248], [8.081, 7.232, 11.947], [8.989, 4.74, 9.839], [10.498, 6.438, 8.637], [6.91, 6.435, 11.111], [9.343, 7.211, 10.916], [3.289, 8.769, 6.546], [4.272, 9.977, 7.065], [6.357, 8.604, 9.866], [0.9, 3.352, 16.569], [0.434, 8.867, 20.763], [1.027, 1.058, 5.927], [5.792, 2.779, 9.363], [3.034, 5.487, 8.112], [4.846, 1.726, 10.275], [7.544, 6.204, 6.835], [1.659, 9.235, 13.555], [8.376, 9.32, 8.076], [4.453, 0.682, 11.515], [8.618, 3.41, 10.678], [3.107, 3.1, 7.222], [0.102, 6.146, 7.057], [7.594, 2.522, 5.663], [7.888, 10.376, 5.796], [9.754, 2.312, 10.352], [9.104, 5.886, 6.528], [1.35, 9.315, 8.257], [3.853, 1.18, 14.542], [9.883, 10.355, 9.806], [0.692, 5.559, 11.031], [2.081, 4.222, 7.757], [1.308, 1.248, 7.532], [0.946, 4.78, 6.749], [2.177, 1.953, 5.148], [1.375, 3.299, 11.973], [8.712, 1.345, 7.856], [6.835, 9.651, 11.003], [7.343, 9.203, 6.796], [6.665, 4.953, 6.255], [3.71, 7.248, 12.745], [1.139, 9.95, 5.668], [7.752, 8.83, 12.054], [3.985, 5.362, 9.428], [8.544, 0.18, 8.98], [5.803, 9.532, 7.187], [6.145, 2.661, 7.726], [0.892, 7.412, 6.407], [7.179, 6.339, 8.414], [0.114, 0.579, 12.209], [1.476, 3.75, 9.219], [0.126, 0.99, 10.686], [2.012, 0.276, 8.644], [4.918, 3.121, 5.41], [3.148, 5.02, 10.782], [10.025, 1.533, 5.566], [1.641, 0.945, 10.066], [6.866, 7.192, 17.705], [5.056, 4.195, 9.342], [3.613, 2.255, 5.921], [4.767, 6.746, 9.542], [10.295, 2.3, 14.261], [2.132, 9.67, 23.003], [9.138, 7.998, 24.133], [0.398, 5.562, 22.525], [3.606, 6.209, 20.558], [9.055, 2.668, 21.991], [0.392, 0.245, 14.12], [9.147, 4.572, 23.03], [9.412, 2.606, 16.408], [2.033, 7.62, 20.235], [7.388, 6.753, 24.261], [1.31, 10.175, 17.993], [7.488, 1.196, 21.705], [5.636, 1.606, 23.707], [5.765, 1.979, 19.944], [7.986, 5.922, 20.426], [2.306, 0.851, 15.106], [2.131, 4.556, 18.744], [2.024, 1.867, 19.988], [3.879, 0.271, 23.54], [7.38, 0.27, 23.552], [5.635, 8.007, 24.126], [0.078, 1.85, 18.343], [3.906, 3.643, 21.483], [9.664, 4.589, 18.262], [10.445, 0.799, 16.124], [3.89, 9.193, 24.843], [9.226, 9.701, 14.663], [9.138, 1.602, 23.723], [7.974, 6.106, 15.289], [1.716, 1.534, 17.049], [4.172, 0.638, 19.636], [3.898, 5.565, 22.523], [2.992, 9.425, 19.845], [2.137, 1.606, 23.705], [0.452, 3.636, 21.417], [2.127, 7.099, 22.326], [0.499, 3.553, 19.331], [3.914, 1.12, 21.692], [7.114, 7.811, 16.183], [9.129, 10.277, 19.407], [2.234, 2.652, 21.952], [5.648, 4.579, 23.02], [1.794, 5.625, 14.734], [0.377, 0.268, 23.55], [5.629, 7.098, 22.321], [3.888, 6.751, 24.264], [8.0, 7.911, 18.64], [0.384, 9.188, 24.851], [5.8, 10.184, 18.986], [7.401, 0.861, 19.09], [7.378, 9.191, 24.852], [0.139, 7.528, 18.61], [2.147, 4.576, 23.022], [0.388, 6.747, 24.27], [7.295, 3.755, 21.407], [7.403, 5.563, 22.523], [7.774, 10.452, 17.105], [7.363, 5.613, 17.419], [0.405, 6.143, 20.596], [5.637, 9.671, 22.991], [0.57, 0.192, 19.862], [6.244, 5.058, 14.977], [4.063, 5.554, 18.682], [9.347, 7.508, 20.188], [5.648, 2.655, 21.925], [2.134, 8.002, 24.132], [1.417, 8.265, 16.267], [8.959, 2.751, 19.959], [0.223, 1.129, 21.704], [9.141, 7.095, 22.325], [9.132, 9.666, 23.006], [7.739, 4.298, 19.213], [9.792, 9.007, 17.026], [3.34, 8.935, 17.038], [4.796, 0.023, 15.209], [3.504, 9.906, 11.104], [7.154, 10.402, 15.15], [7.662, 2.612, 17.765], [1.008, 5.895, 16.913], [5.663, 4.337, 18.784], [9.674, 6.885, 16.085], [10.393, 4.094, 13.409], [5.779, 3.536, 16.431], [8.346, 6.604, 13.382], [2.684, 7.115, 18.288], [4.037, 7.542, 15.532], [7.156, 2.963, 10.208], [5.32, 7.198, 18.179], [5.821, 10.428, 11.979], [8.699, 3.733, 12.272], [3.919, 5.002, 16.644], [2.349, 8.397, 11.904], [3.819, 5.853, 14.512], [4.264, 2.621, 15.112], [7.565, 1.889, 15.227], [9.051, 4.323, 15.346]]}, "structure_after_r2SCAN": {"cell_angstrom": [10.5, 10.5, 30.0], "elements": "Si O Si O O O O Si Si Si O Si Si O O O O O Si O O O Si Si O O Si O O Si Si O Si O O O O O Si O O Si O O O O O Si Si O O O O Si Si O O O O O O Si Si O O O O Si O Si O O O Hf Hf O Hf Hf O Hf Hf O O O O O O O O O Hf Hf Hf O O O O O O O Hf Hf Hf Hf O O O O Hf O O O Hf O O Hf O O O O O Hf O O O O O Hf O O O O Hf O Hf Hf Hf Hf O O O O O Hf Th Th O O Po O Th O O Po Th O O O O O O O O Po Po O O O", "tags": "111110010000110110011101010101100001001110000101001011000001110010111011222111211211211111222111121211121212111112122212112122121112111112111221111111111111111111111111", "positions_angstrom": [[6.366, 7.025, 9.682], [3.899, 1.492, 17.655], [1.724, 4.335, 10.739], [3.943, 1.47, 12.826], [7.381, 0.403, 10.044], [4.228, 0.771, 6.095], [3.615, 0.023, 8.45], [9.971, 6.041, 10.069], [8.544, 1.323, 6.211], [1.654, 8.799, 6.716], [7.317, 7.693, 6.193], [6.32, 3.353, 6.248], [8.144, 7.328, 11.902], [8.983, 4.8, 9.861], [10.498, 6.438, 8.637], [6.958, 6.502, 11.11], [9.378, 7.31, 10.842], [3.289, 8.769, 6.546], [4.272, 9.977, 7.065], [6.354, 8.638, 9.858], [1.178, 3.614, 16.339], [0.76, 9.163, 20.629], [1.027, 1.058, 5.927], [5.824, 2.832, 9.356], [3.034, 5.487, 8.112], [4.862, 1.794, 10.222], [7.544, 6.204, 6.835], [1.865, 9.487, 13.519], [8.376, 9.32, 8.076], [4.493, 0.775, 11.478], [8.633, 3.464, 10.699], [3.107, 3.1, 7.222], [0.102, 6.146, 7.057], [7.594, 2.522, 5.663], [7.888, 10.376, 5.796], [9.755, 2.37, 10.321], [9.104, 5.886, 6.528], [1.35, 9.315, 8.257], [4.048, 1.419, 14.468], [9.865, 10.383, 9.837], [0.714, 5.609, 11.016], [2.081, 4.222, 7.757], [1.308, 1.248, 7.532], [0.946, 4.78, 6.749], [2.177, 1.953, 5.148], [1.399, 3.368, 11.97], [8.712, 1.345, 7.856], [6.826, 9.701, 10.983], [7.343, 9.203, 6.796], [6.665, 4.953, 6.255], [3.83, 7.443, 12.639], [1.139, 9.95, 5.668], [7.778, 8.911, 12.022], [4.008, 5.393, 9.413], [8.544, 0.18, 8.98], [5.803, 9.532, 7.187], [6.145, 2.661, 7.726], [0.892, 7.412, 6.407], [7.179, 6.339, 8.414], [0.135, 0.698, 12.208], [1.485, 3.77, 9.219], [0.119, 1.049, 10.676], [2.012, 0.276, 8.644], [4.918, 3.121, 5.41], [3.177, 5.048, 10.761], [10.025, 1.533, 5.566], [1.626, 0.969, 10.044], [7.133, 7.528, 17.672], [5.111, 4.261, 9.309], [3.613, 2.255, 5.921], [4.778, 6.784, 9.525], [10.399, 2.496, 14.229], [2.458, 9.98, 22.902], [9.464, 8.309, 24.032], [0.725, 5.872, 22.424], [3.922, 6.495, 20.441], [9.373, 2.99, 21.913], [0.587, 0.497, 14.106], [9.473, 4.883, 22.93], [9.7, 2.894, 16.403], [2.379, 7.936, 20.154], [7.714, 7.064, 24.16], [1.631, 10.504, 17.934], [7.812, 1.48, 21.585], [5.962, 1.917, 23.607], [6.069, 2.29, 19.849], [8.329, 6.199, 20.322], [2.517, 1.112, 15.059], [2.394, 4.838, 18.603], [2.308, 2.217, 19.895], [4.205, 0.582, 23.439], [7.706, 0.581, 23.451], [5.961, 8.318, 24.026], [0.384, 2.21, 18.25], [4.23, 3.957, 21.382], [9.973, 4.808, 18.085], [10.675, 1.058, 16.114], [4.216, 9.504, 24.742], [9.411, 9.983, 14.615], [9.464, 1.913, 23.623], [8.198, 6.383, 15.278], [2.003, 1.864, 16.982], [4.452, 0.967, 19.538], [4.225, 5.876, 22.423], [3.344, 9.72, 19.743], [2.463, 1.917, 23.605], [0.769, 3.946, 21.384], [2.453, 7.41, 22.226], [0.797, 3.877, 19.314], [4.219, 1.437, 21.592], [7.376, 8.127, 16.138], [9.44, 10.604, 19.299], [2.558, 2.969, 21.878], [5.975, 4.89, 22.92], [2.037, 5.886, 14.618], [0.704, 0.579, 23.45], [5.955, 7.409, 22.22], [4.214, 7.062, 24.163], [8.222, 8.272, 18.63], [0.71, 9.499, 24.751], [6.057, 10.477, 18.91], [7.655, 1.128, 19.045], [7.704, 9.502, 24.751], [0.344, 7.785, 18.473], [2.474, 4.887, 22.921], [0.715, 7.058, 24.169], [7.605, 4.053, 21.315], [7.729, 5.874, 22.422], [7.996, 10.739, 17.05], [7.694, 5.968, 17.409], [0.737, 6.43, 20.484], [5.963, 9.982, 22.89], [0.856, 0.507, 19.779], [6.482, 5.317, 14.986], [4.325, 5.844, 18.562], [9.652, 7.802, 20.095], [5.959, 2.971, 21.836], [2.46, 8.312, 24.031], [1.641, 8.606, 16.18], [9.311, 3.111, 19.893], [0.549, 1.44, 21.609], [9.467, 7.406, 22.224], [9.458, 9.976, 22.905], [8.03, 4.594, 19.108], [10.045, 9.296, 16.966], [3.586, 9.212, 16.907], [4.995, 0.277, 15.147], [3.538, 10.024, 11.055], [7.406, 10.692, 15.118], [7.94, 2.887, 17.729], [1.241, 6.146, 16.787], [5.936, 4.632, 18.643], [9.933, 7.18, 15.958], [10.445, 4.262, 13.37], [6.0, 3.72, 16.355], [8.522, 6.721, 13.315], [2.929, 7.4, 18.18], [4.28, 7.793, 15.397], [7.17, 3.012, 10.228], [5.573, 7.49, 18.08], [5.843, 10.504, 11.959], [8.754, 3.8, 12.281], [4.158, 5.245, 16.53], [2.414, 8.549, 11.897], [4.051, 6.079, 14.451], [4.492, 2.884, 14.95], [7.725, 2.177, 15.2], [9.267, 4.593, 15.276]]}, "run_times": ["melt and quench of 2 cells with the learned potential PET-MAD, 64 runs (168 atoms): 4,283 to 6,099 s each on 4 vCPUs (AMD EPYC).", "r²SCAN relaxation, 128 runs (168 atoms): 510 to 3,477 s each on 16 vCPUs (AMD EPYC, Intel Xeon).", "HSE06 single point, 4 runs (168 atoms): 760 to 1,526 s each on 16 vCPUs (AMD EPYC, Intel Xeon)."]}